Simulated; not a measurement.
{"material": "amorphous Si₇₄H₂₆ at 1.964 g/cm³", "family": "covalent amorphous films", "design": {"base": "Si", "second": "H", "second_percent": 26, "third": null, "third_percent": 0, "fourth": null, "fourth_percent": 0, "packing": 89}, "nominal_atomic_percent": {"H": 26.0, "Si": 74.0}, "method": "One cell of this glass, which learned potentials quenched from the melt and DFT then relaxed. One cell's values scatter about the glass's. Springs hindered gas molecules from forming while it was hot, and where there is Si they also hinder any O from bonding to C or H. The density is an input. So fast a quench leaves far more dangling bonds than a real film has, and the composition may really crystallise or unmix. VASP then calculated the cells in r²SCAN+rVV10 at one k-point, without spin. A cell counts as relaxed if no force is over 0.15 eV/Å. A learned potential proposes how the ions follow a strain or a field, and directions in which it slides are pinned. That can leave one cell's modulus a fifth too high. The moduli are Voigt's averages, an upper bound. Neighbours are counted within 0.4 Å of the sum of their covalent radii but not across four-membered rings, and their means are over the atoms other than hydrogen. The mean bond length averages each kind of bond's median, and leaves out bonds to hydrogen. The formation energy is from the elements' crystals and molecules, whose runs had their own cutoff and k-meshes, with no correction. The electrons' responses are plain r²SCAN's. The spectrum is of independent electrons on a finer mesh, with the empty bands raised by HSE06's shift. The index is at 633 nm, from ε∞ in a finite field, with that spectrum's dispersion. A defect's absorption can pull a cell's index below √ε∞.", "check_against_measurements": {"summary": "Against measurements on deposited films, at their measured densities, this method's mean error, and its root-mean-square error in a change, were: Young's modulus 15% high and 31% (9 cases, and 4 with no value); index 31% high and 76% (10 cases, and 7 with no value); dielectric constant κ 4% low and 23% (13 cases, and 1 with no value). Over amorphous materials of all sorts, they were 1% high and 2% for 50 bond lengths, and 1% high and 13% for 53 coordination numbers. The index did no better than predicting no change. No formation energy or thermal conductivity was compared.", "properties": {"Young's modulus": {"bar": "missed, with an error in a change of 31%, against a bar of 22% and 143% for predicting no change", "least_change_taken_as_resolved": "37%"}, "dielectric constant κ": {"bar": "missed, with an error in a change of 23%, against a bar of 15% and 40% for predicting no change", "least_change_taken_as_resolved": "27%"}, "mean bond length": {"bar": "missed, with an error in a change of 2.7% among films, against a bar of 2% and 22% for predicting no change", "least_change_taken_as_resolved": "4%"}, "mean coordination number": {"bar": "missed, with an error in a change of 13% (15% among films), against a bar of 10% and 69% for predicting no change", "least_change_taken_as_resolved": "17%"}}, "failed": {"refractive index": "an error in a change of 76%, against a bar of 3.5% and 18% for predicting no change"}}, "doubts": ["Its gap in r²SCAN is under 0.25 eV on the spectrum's finer mesh, and defect levels often inflate such a cell's ε∞, which here is 10.9."], "atoms_in_the_cell": {"H": 32, "Si": 91}, "density_g_per_cm3": 1.964, "youngs_modulus_gpa": 69.855, "mean_coordination": 4.033, "mean_bond_length_angstrom": 2.35, "formation_energy_ev_per_atom": 0.214, "pressure_gpa": 0.817, "bulk_modulus_gpa": 46.118, "shear_modulus_gpa": 27.997, "electronic_dielectric_constant": 10.881, "hse06_gap_between_levels_at_gamma_ev": 0.544, "failures": [], "structure_from_the_learned_potential": {"cubic_cell_side_angstrom": 12.982, "positions_angstrom": {"H": [[7.875, 4.195, 4.353], [5.112, 11.448, 12.374], [8.595, 1.116, 11.105], [11.723, 5.58, 3.094], [7.165, 2.614, 5.813], [10.826, 10.368, 2.006], [5.244, 12.879, 4.065], [10.601, 10.466, 12.298], [7.748, 10.226, 12.499], [8.359, 3.389, 10.982], [6.709, 12.202, 10.69], [9.723, 3.95, 0.179], [8.281, 8.375, 0.927], [7.809, 10.565, 9.89], [10.85, 6.825, 0.99], [3.383, 1.195, 3.028], [6.157, 11.407, 5.459], [8.072, 3.07, 1.688], [9.324, 0.38, 2.977], [9.778, 0.199, 0.682], [4.889, 1.225, 1.014], [8.052, 8.585, 6.218], [9.439, 5.19, 2.751], [9.7, 12.333, 10.255], [7.607, 7.796, 4.036], [8.097, 10.798, 5.504], [7.461, 6.753, 2.065], [10.135, 4.943, 10.348], [11.279, 7.67, 3.398], [8.336, 1.825, 4.575], [5.765, 9.857, 2.462], [2.134, 12.617, 12.487]], "Si": [[3.418, 7.932, 2.936], [4.575, 11.228, 8.63], [4.98, 2.942, 3.642], [3.099, 4.254, 3.7], [11.502, 9.603, 11.477], [8.849, 11.465, 6.595], [12.652, 3.548, 9.317], [6.145, 5.95, 6.221], [10.82, 4.964, 9.016], [2.52, 11.632, 9.711], [12.858, 2.085, 7.519], [9.189, 4.386, 7.445], [4.867, 1.705, 9.91], [6.957, 4.864, 8.144], [7.639, 0.257, 7.707], [11.207, 3.928, 0.008], [11.738, 7.074, 8.905], [9.303, 2.211, 10.389], [4.543, 9.919, 3.324], [1.184, 8.163, 2.266], [11.655, 10.342, 9.277], [12.56, 9.446, 5.479], [11.236, 2.811, 3.763], [7.008, 5.96, 10.254], [8.436, 7.704, 10.758], [6.246, 1.676, 6.504], [6.142, 12.801, 9.45], [4.495, 6.775, 1.233], [2.988, 3.914, 7.466], [1.751, 7.294, 6.95], [7.833, 7.351, 5.436], [12.193, 11.635, 4.581], [3.527, 4.987, 11.042], [10.762, 7.475, 11.017], [2.655, 0.967, 9.929], [2.494, 10.102, 11.407], [5.248, 3.124, 8.061], [3.043, 11.231, 1.927], [1.465, 0.859, 11.953], [0.748, 6.149, 5.231], [9.616, 1.204, 4.18], [2.1, 1.63, 7.786], [5.266, 8.307, 12.629], [3.039, 6.41, 4.608], [4.914, 6.913, 10.64], [6.389, 5.737, 2.204], [0.012, 2.316, 5.199], [12.666, 7.768, 3.921], [9.816, 6.096, 5.771], [1.053, 6.818, 9.126], [4.97, 3.211, 11.637], [11.499, 2.569, 11.114], [6.436, 4.612, 4.284], [11.111, 12.479, 9.786], [2.718, 3.779, 1.444], [11.024, 8.019, 6.837], [0.939, 10.302, 8.634], [3.898, 6.181, 6.861], [0.874, 10.363, 1.602], [4.736, 1.018, 4.905], [12.011, 2.382, 1.58], [2.232, 0.407, 2.503], [11.651, 6.238, 12.858], [0.978, 0.251, 4.521], [10.525, 12.74, 5.748], [1.591, 3.967, 5.393], [2.72, 5.669, 0.114], [4.29, 7.846, 8.577], [2.78, 0.288, 5.988], [1.81, 4.649, 9.424], [1.614, 9.602, 6.557], [0.612, 9.376, 12.481], [7.072, 4.165, 11.69], [10.52, 5.024, 3.757], [4.18, 10.414, 12.916], [7.927, 9.3, 9.114], [5.844, 9.406, 7.846], [4.884, 2.721, 1.082], [12.191, 0.417, 11.654], [11.071, 0.733, 7.802], [5.27, 10.228, 5.57], [2.344, 8.649, 9.623], [0.844, 7.096, 0.216], [7.571, 8.757, 12.66], [1.294, 2.003, 1.038], [11.26, 0.259, 0.835], [6.985, 3.839, 1.013], [3.427, 11.134, 6.545], [9.822, 9.739, 7.858], [9.176, 2.043, 8.075], [11.866, 11.413, 2.26]]}}, "structure_relaxed_by_dft": {"cubic_cell_side_angstrom": 12.982, "positions_angstrom": {"H": [[7.87, 4.192, 4.361], [5.109, 11.465, 12.447], [8.624, 1.138, 11.143], [11.691, 5.577, 3.024], [7.189, 2.585, 5.843], [10.802, 10.368, 2.02], [5.224, 12.873, 4.043], [10.581, 10.449, 12.292], [7.775, 10.225, 12.476], [8.343, 3.401, 10.965], [6.686, 12.154, 10.682], [9.696, 4.0, 0.164], [8.275, 8.347, 0.904], [7.836, 10.585, 9.848], [10.854, 6.877, 0.937], [3.359, 1.261, 3.049], [6.173, 11.46, 5.468], [8.175, 3.116, 1.791], [9.347, 0.29, 3.02], [9.744, 0.19, 0.674], [4.882, 1.204, 1.016], [8.026, 8.597, 6.286], [9.387, 5.183, 2.694], [9.679, 12.284, 10.253], [7.557, 7.839, 4.08], [8.111, 10.822, 5.506], [7.454, 6.733, 2.075], [10.123, 4.945, 10.322], [11.281, 7.681, 3.377], [8.295, 1.752, 4.593], [5.777, 9.925, 2.392], [2.159, 12.597, 12.507]], "Si": [[3.433, 7.958, 2.886], [4.57, 11.252, 8.607], [4.971, 2.904, 3.676], [3.091, 4.235, 3.713], [11.506, 9.604, 11.475], [8.858, 11.472, 6.612], [12.683, 3.559, 9.327], [6.154, 5.915, 6.242], [10.837, 4.961, 8.996], [2.543, 11.639, 9.732], [12.874, 2.067, 7.541], [9.179, 4.377, 7.428], [4.865, 1.724, 9.947], [6.944, 4.802, 8.168], [7.649, 0.247, 7.738], [11.186, 3.945, 0.017], [11.762, 7.075, 8.872], [9.305, 2.235, 10.401], [4.583, 9.939, 3.302], [1.191, 8.154, 2.226], [11.682, 10.331, 9.271], [12.61, 9.455, 5.446], [11.188, 2.807, 3.759], [7.024, 5.949, 10.256], [8.449, 7.704, 10.725], [6.25, 1.65, 6.521], [6.129, 12.814, 9.465], [4.506, 6.754, 1.206], [2.977, 3.907, 7.43], [1.729, 7.257, 6.95], [7.806, 7.375, 5.475], [12.204, 11.641, 4.591], [3.541, 4.998, 11.009], [10.774, 7.472, 10.977], [2.644, 0.965, 9.95], [2.519, 10.114, 11.422], [5.218, 3.094, 8.066], [3.023, 11.258, 1.966], [1.455, 0.833, 11.98], [0.738, 6.153, 5.198], [9.599, 1.171, 4.196], [2.117, 1.621, 7.798], [5.276, 8.3, 12.612], [3.014, 6.445, 4.567], [4.929, 6.918, 10.611], [6.389, 5.698, 2.185], [12.94, 2.335, 5.211], [12.678, 7.768, 3.888], [9.802, 6.098, 5.73], [1.06, 6.799, 9.167], [4.951, 3.237, 11.678], [11.519, 2.587, 11.123], [6.421, 4.586, 4.292], [11.096, 12.459, 9.798], [2.749, 3.789, 1.437], [11.053, 8.018, 6.791], [0.962, 10.324, 8.636], [3.903, 6.19, 6.852], [0.868, 10.371, 1.615], [4.736, 0.984, 4.937], [11.985, 2.382, 1.58], [2.217, 0.451, 2.53], [11.668, 6.247, 12.826], [0.958, 0.282, 4.539], [10.547, 12.744, 5.78], [1.564, 3.96, 5.39], [2.718, 5.669, 0.086], [4.281, 7.881, 8.559], [2.77, 0.279, 5.997], [1.829, 4.64, 9.407], [1.648, 9.584, 6.574], [0.619, 9.411, 12.479], [7.056, 4.181, 11.74], [10.482, 5.026, 3.693], [4.184, 10.411, 12.967], [7.937, 9.307, 9.078], [5.847, 9.424, 7.829], [4.92, 2.697, 1.163], [12.168, 0.416, 11.671], [11.089, 0.735, 7.835], [5.296, 10.265, 5.552], [2.326, 8.657, 9.635], [0.857, 7.111, 0.162], [7.582, 8.753, 12.631], [1.277, 2.028, 1.047], [11.228, 0.255, 0.844], [7.032, 3.752, 1.056], [3.428, 11.13, 6.532], [9.85, 9.728, 7.838], [9.183, 2.04, 8.075], [11.85, 11.411, 2.267]]}}, "run_times": ["melt and quenches on learned NEPs in LAMMPS, and an anneal on PET-MAD-S 1.6, 6 runs (123 atoms): 5,566 to 6,743 s each on 4 vCPUs (AMD EPYC).", "r²SCAN+rVV10 relaxation in VASP, 6 runs (123 atoms): 261 to 683 s each on 16 vCPUs (AMD EPYC, Intel Xeon).", "r²SCAN response to a field in VASP, with no result, 3 runs: 70 to 120 s each on 16 vCPUs (AMD EPYC).", "r²SCAN+rVV10 elastic constants in VASP, 6 runs (123 atoms): 576 to 2,217 s each on 16 vCPUs (AMD EPYC, Intel Xeon).", "HSE06 levels in VASP, 4 runs (123 atoms): 368 to 613 s each on 16 vCPUs (AMD EPYC).", "r²SCAN optical spectrum in VASP, 4 runs (123 atoms): 284 to 437 s each on 16 vCPUs (AMD EPYC, Intel Xeon).", "r²SCAN response to a field in VASP (123 atoms): 2,533 s on 16 vCPUs (AMD EPYC).", "r²SCAN response to a field in VASP (again, by damped steps, as the Born charges had missed their sum rule) (123 atoms): 6,319 s on 16 vCPUs (AMD EPYC).", "r²SCAN+rVV10 force constants in VASP (123 atoms): 532 s on 16 vCPUs (AMD EPYC)."]}